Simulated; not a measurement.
{"formula": "FeSi4As4", "space_group": "P1", "property": "doping limits", "method": {"name": "r²SCAN supercells of the charged native defects, at one k-point, corrected for their size, and set against HSE06's band edges", "program": "VASP 6.6.1, with our DFT code for the band edges and the permittivity, and pydefect 0.10.1 for the correction", "known_error": "Where two crystals' limits differed by 0.75 eV or more, the one with the lower value had reached the higher measured carrier density in 26 of 26 p-type pairs, mostly against three oxides, and 36 of 47 n-type ones, and in wide gaps the limits can be too hopeful by 0.7 eV or more."}, "notes": ["A limit is the Fermi level at which the first of these native defects costs nothing, and says nothing of whether a dopant dissolves or is shallow.", "The remaining notes are on the crystal's structure and ground state.", "r²SCAN puts the magnetic metals Cr, Fe and Co too low in energy beside many of their compounds, so one that has been made can seem unstable, most of all where that element is among its competing phases.", "The gap in r²SCAN is typically 20 to 30% too narrow, by our tests."], "structure": {"cell": {"a": 5.073, "b": 5.781, "c": 6.3, "alpha": 85.16, "beta": 68.42, "gamma": 70.17}, "sites": [["Fe", "1a", 0, 0, 0], ["Si", "1a", 0.2402, 0.3536, 0.4351], ["Si", "1a", 0.3345, 0.6206, 0.8926], ["Si", "1a", 0.6936, 0.7943, 0.2132], ["Si", "1a", 0.8551, 0.98, 0.7082], ["As", "1a", 0.1617, 0.0223, 0.3142], ["As", "1a", 0.3335, 0.2321, 0.7744], ["As", "1a", 0.6372, 0.4163, 0.1194], ["As", "1a", 0.7621, 0.6573, 0.5694]], "relaxed_in": "r²SCAN", "starting_structure": "a calculated one from the Alexandria database"}, "values": {"host_band_gap_eV": 1.75, "p_type_limit_above_valence_band_eV": 0.68, "n_type_limit_below_conduction_band_eV": -0.16, "growth_for_these_limits": "the best for each doping"}, "ground_state": {"method": "r²SCAN", "program": "our DFT code", "energy_above_hull_meV_per_atom": 82, "magnetic_order": "none"}, "notes_on_the_results": {"notes": ["The limits are from vacancies of Fe, Si and As; interstitial Fe, Si and As; the antisites Fe on Si, Fe on As, Si on Fe, Si on As, As on Fe and As on Si. Of the sites of Si and As, only three each were calculated. Net charges are in brackets, with any spin. The elements' usual charges are no guide here, so each is taken with its electrons paired at growing charges of both signs, up to one that is too great for it, and beyond 4 only as far as its ions' full charges lead. Unpaired electrons are tried where one of those states has a level for them. A listed state needn't be the defect's stable one anywhere in the gap, and at a high charge may include carriers that the host traps beside it. High spins are tried on an added Fe atom, but seldom on those around a defect. A defect that rebuilds its bonds in a way that wasn't calculated may cost less, which would make a limit too hopeful. The supercell has 54 atoms, and its images lie 9.8 Å apart. There, at one mean-value k-point, away from Γ, VASP relaxed 299 defect structures with PBEsol, and then, with r²SCAN, each defect's best at each charge that it held. A relaxation stops, often at its first step in the second functional, once it is predicted to gain under 4 meV more in the first or 8 meV in the second, and that gain is counted. One that runs out of steps may have up to 50 meV left. The size correction (after Kumagai and Oba) uses a static permittivity of 18 to 21 by axis.", "Aligned by the mean electrostatic potential, HSE06's valence-band top lies 0.50 eV below r²SCAN's, and its conduction-band bottom 0.06 eV above r²SCAN's, whose gap is 1.18 eV with the supercell's settings. HSE06 may make the gap of a non-magnetic compound of Fe far too wide, as it does that of pyrite, FeS₂, by over 1 eV, and the limits then too deep. The chemical potentials are bounded by the crystal's competing phases, calculated in our DFT code with r²SCAN at 0 K. Any lower form of its own formula is ignored. These energies put the crystal 82 meV per atom above its competing phases of other formulas, so it is taken as level with them, which narrows the chemical potentials' range or fixes them. No growth is in equilibrium with so unstable a crystal. Its own atoms' chemical potentials are on average 0.08 eV higher than those that are used, and one element's may be many times that, which could shift a limit either way.", "p-type limit: 0.68 eV, counted from the valence-band top into the gap. With the Fermi level there, As on Si (+) costs nothing. This is with chemical potentials, counted from the elements at 0 K, of −0.54 eV for Fe, −0.16 eV for Si and −0.09 eV for As, in equilibrium with solid SiAs₂ from the Materials Project, solid FeSi₂ from the Materials Project and solid SiAs (structure by analogy). The limit depends on how stable solid SiAs really is, for which only a predicted structure was used.", "In that growth, with the Fermi level at the valence-band top, the formation energies, in the order in which the donors would pin it, are −0.68 eV for As on Si (+), −0.19 eV for Si on Fe (2+), 1.34 eV for interstitial Fe (4+), 1.03 eV for interstitial Fe (3+, spin 5/2), 1.06 eV for As on Fe (3+), 0.86 eV for As on Fe (2+, spin 1/2), 1.31 eV for interstitial Si (3+, spin 1/2), 1.33 eV for the As vacancy (3+), 2.04 eV for interstitial Si (4+), 1.31 eV for interstitial Fe (2+, spin 1), 2.73 eV for Fe on As (4+, spin 1/2), 2.61 eV for Fe on Si (3+, spin 3/2), 1.76 eV for interstitial Si (2+), 0.93 eV for As on Fe (+), 1.88 eV for the As vacancy (2+, spin 1/2), 2.89 eV for interstitial As (3+), 3.29 eV for Fe on As (3+), 2.23 eV for the Si vacancy (2+), 1.19 eV for Si on Fe (+, spin 1/2), 2.41 eV for the Fe vacancy (2+), 6.13 eV for Fe on As (5+), 1.27 eV for interstitial Fe (+, spin 3/2), 2.62 eV for interstitial As (2+, spin 1/2), 2.93 eV for Fe on Si (2+, spin 2), 1.69 eV for the As vacancy (+), 1.81 eV for Fe on As (+, spin 1), 1.86 eV for Si on As (+), 1.99 eV for the Si vacancy (+, spin 1/2), 2.04 eV for Fe on Si (+, spin 5/2), 2.25 eV for the Fe vacancy (+, spin 1/2), 2.58 eV for interstitial Si (+, spin 1/2) and 3.30 eV for interstitial As (+, spin 1). Where a defect costs more at a greater charge, by these energies it never takes that charge with the Fermi level in the gap. As on Si (+) has 1 Fe at 2.29 Å and 3 As at 2.42 to 2.51 Å, where Si had 1 Fe at 2.24 Å and 3 As at 2.38 to 2.44 Å.", "n-type limit: −0.16 eV, counted from the conduction-band bottom into the gap, and so inside the band. Only with the Fermi level there would the Si vacancy (4−) and Si on As (−) cost nothing. By HSE06's edges that is too near the edge to tell whether n-type doping is hindered. This is with chemical potentials, counted from the elements at 0 K, of −0.44 eV for Fe, −0.21 eV for Si and −0.07 eV for As, in equilibrium with solid SiAs₂ from the Materials Project and solid FeSi₂ from the Materials Project.", "In that growth, with the Fermi level at the conduction-band bottom, the formation energies, in the order in which the acceptors would pin it, are 0.63 eV for the Si vacancy (4−), 0.16 eV for Si on As (−), 0.55 eV for the Si vacancy (3−, spin 1/2), 0.94 eV for the As vacancy (3−), 1.37 eV for the As vacancy (4−, spin 1/2), 0.78 eV for the Si vacancy (2−, spin 1), 1.22 eV for Fe on Si (3−, spin 3/2), 1.00 eV for Fe on Si (2−, spin 2), 2.09 eV for Fe on Si (4−, spin 1), 1.26 eV for the As vacancy (2−, spin 1/2), 2.17 eV for Fe on As (3−, spin 1), 1.71 eV for the Fe vacancy (2−), 1.88 eV for Fe on As (2−, spin 1/2), 3.97 eV for interstitial Fe (4−), 3.23 eV for interstitial Fe (3−, spin 1/2), 1.11 eV for As on Si (−), 1.20 eV for Fe on Si (−, spin 5/2), 1.31 eV for the Si vacancy (−, spin 1/2), 5.44 eV for interstitial Si (4−), 2.95 eV for interstitial Fe (2−), 4.83 eV for interstitial As (3−, spin 1), 4.86 eV for interstitial Si (3−, spin 1/2), 1.69 eV for the As vacancy (−), 3.42 eV for Si on Fe (2−), 1.88 eV for the Fe vacancy (−, spin 1/2), 4.02 eV for interstitial Si (2−), 2.10 eV for Fe on As (−, spin 1), 4.36 eV for interstitial As (2−, spin 1/2), 2.43 eV for interstitial Fe (−, spin 1/2), 2.86 eV for As on Fe (−), 3.11 eV for Si on Fe (−, spin 1/2), 4.33 eV for interstitial As (−) and 4.40 eV for interstitial Si (−, spin 1/2). Where a defect costs more at a greater charge, by these energies it never takes that charge with the Fermi level in the gap. Around the Si vacancy (4−), its 4 nearest As (at first 2.32 to 2.36 Å away) move about 0.2 Å inwards.", "The Fe vacancy (4+), the Fe vacancy (3+), the Si vacancy (4+), the Si vacancy (3+), Fe on Si (4+), Fe on As (2+), Si on Fe (4+), Si on Fe (3+), Si on As (3+), Si on As (2+), As on Si (3+) and As on Si (2+) are left out, since each doesn't hold that charge here, and takes electrons from the valence band or from distant atoms. The Fe vacancy (4−), the Fe vacancy (3−), Si on Fe (4−), Si on Fe (3−), Si on As (3−), Si on As (2−), As on Fe (3−), As on Fe (2−), As on Si (3−) and As on Si (2−) are left out, since each doesn't hold that charge here, and gives electrons to the conduction band or to distant atoms. Whether a defect holds a charge was tested only in PBEsol or r²SCAN, so a state that is left out might be held with the Fermi level between r²SCAN's band edge and HSE06's. The n-type limit lies beyond r²SCAN's own band edge, so such a state could pin the Fermi level sooner. A hole or an electron in a wide orbital that is made of a band's own states is taken to move with that band's edge from r²SCAN to HSE06. The formation energies above include that change, which is 1.00 eV for the Fe vacancy (2+), 0.50 eV for the Fe vacancy (+, spin 1/2), 1.00 eV for the Si vacancy (2+), 0.50 eV for the Si vacancy (+, spin 1/2), 0.50 eV for interstitial Fe (2+, spin 1), 0.50 eV for interstitial Fe (3+, spin 5/2), 1.00 eV for interstitial Si (4+), 1.00 eV for interstitial As (3+), 0.50 eV for interstitial As (2+, spin 1/2), 1.50 eV for Fe on Si (2+, spin 2), 1.50 eV for Fe on Si (3+, spin 3/2), 1.00 eV for Fe on As (3+), 3.01 eV for Fe on As (5+), 1.00 eV for Fe on As (4+, spin 1/2), 0.06 eV for Si on Fe (+, spin 1/2), 1.00 eV for Si on As (+), 1.00 eV for As on Fe (3+), 0.50 eV for As on Fe (2+, spin 1/2), 0.06 eV for the As vacancy (4−, spin 1/2), 0.12 eV for interstitial Fe (4−), 0.06 eV for interstitial Fe (3−, spin 1/2), 0.12 eV for interstitial Si (4−), 0.06 eV for interstitial Si (3−, spin 1/2), 0.12 eV for interstitial As (3−, spin 1), 0.06 eV for interstitial As (2−, spin 1/2), 0.12 eV for Si on Fe (2−), 0.06 eV for Si on Fe (−, spin 1/2) and 0.12 eV for As on Si (−)."]}, "run_times": {"this_property": ["Our DFT code, r²SCAN single point (9 atoms, 75 k-points): 14 s on 4 vCPUs (AMD EPYC).", "Our DFT code, HSE06 single point with band energies (9 atoms, 120 k-points, bands at 8 k-points): 4.3 min on 16 vCPUs (AMD EPYC).", "Our DFT code, r²SCAN single point with band energies (9 atoms, 150 k-points, bands at 4 k-points): 14 s on 4 vCPUs (AMD EPYC).", "Our DFT code, r²SCAN DFPT Γ-point phonons, permittivity and Born charges with their ground state (9 atoms, 150 k-points, further k-points of its own for the field's response): 55 s on 16 vCPUs (AMD EPYC).", "pydefect, finite-size charge corrections, 390 runs: 2 to 4 s each on 4 vCPUs, summing to 14 min.", "Its runs, timed or not, include those on the perfect crystal, and any on an element, but not those behind its hull of competing phases."]}}